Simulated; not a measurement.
{"formula": "BaTiO3", "space_group": "P4mm", "property": "the elastic constants, and the bulk, shear and Young's moduli, in a hybrid", "method": {"name": "small strains in a hybrid, starting from the crystal as relaxed in HSEsol", "program": "dft", "run_in": "HSEsol", "as_run": ["There are no elastic constants in HSEsol. A strained cell's energy doesn't fit a stress that is linear in the strain, as happens near an instability. That was in r²SCAN at the hybrid's lattice, where the cells are first relaxed, so none was run in the hybrid."], "in_general": "The crystal is strained slightly along each independent direction, in the hybrid that relaxed it and its own magnetic order. Each cell's atoms are relaxed on a coarse k-mesh, and r²SCAN's change of stress on a fine one corrects for that, except in a magnetic or correlated insulator, or where a strain nearly closes r²SCAN's gap. The moduli are Hill's means at 0 K. The DFT code relaxes the crystal and each strained cell's atoms, and gives the stresses. Our own scripts combine them and fit the constants."}, "values": {"bulk_modulus_in_GPa": null, "shear_modulus_in_GPa": null, "Young's_modulus_in_GPa": null}, "structure": {"cell": {"a": 3.931, "c": 4.031}, "sites": [["Ba", "1a", 0, 0, 0], ["Ti", "1b", 0.5, 0.5, 0.4833], ["O", "1b", 0.5, 0.5, 0.0329], ["O", "2c", 0.5, 0, 0.519]], "relaxed_in": "HSEsol", "starting_structure": "a measured one from the Crystallography Open Database"}, "notes_on_the_results": {"notes": ["There are no elastic constants in HSEsol. A strained cell's energy doesn't fit a stress that is linear in the strain, as happens near an instability. That was in r²SCAN at the hybrid's lattice, where the cells are first relaxed, so none was run in the hybrid."]}, "run_times": {"this_calculation": ["r²SCAN relaxation in a fixed cell for the elastic constants, 5 runs (5 atoms, 288 k-points): from 9 s (3 steps) to 29 s (7 steps) on 4 vCPUs, summing to 89 s."]}}